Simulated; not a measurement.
{"formula": "Ta2Ni3Zn", "space_group": "P6_3/mmc", "property": "electric field gradients and quadrupole couplings", "method": {"name": "r²SCAN", "program": "our DFT code", "known_error": "In our tests on 74 crystals, none a known magnet or with a U, 83 quadrupole couplings lay typically 10% from the measured ones, but small ones can be far off, and in four salts with nearly degenerate d orbitals Fe's Mössbauer splittings were mostly 1.6 to 3 times too large."}, "notes": ["The gradients are for atoms at rest. Vzz is the tensor's principal value of largest size. A coupling is the size of eQVzz/h, for the isotope's tabulated quadrupole moment Q (Stone, IAEA, INDC(NDS)-0833, 2021).", "Spin–orbit coupling is left out, which can move the gradients at and beside Ta. In our tests it moved some heavy elements' by next to nothing, and Bi's in Bi₂Se₃ by over half.", "The gradient at Ni is less sure than the known error says. In our repeats of gradients over 0.3 × 10²¹ V/m² that passed our other checks, our DFT code's and VASP's sizes differed by over a quarter at 17 of 48 sites of Ni and 12 of 44 of Ir, against 4% of all others.", "The gradients are those of the magnetic state, whose order, uneven filling of the orbitals or slight distortion can give a site a gradient or an asymmetry that the structure's symmetry forbids. Where it makes a site's atoms differ, the largest is given. An NQR line leaves out the hyperfine field of that order, which would split it.", "The remaining notes are on the crystal's structure and ground state.", "The magnetic orders were compared without spin–orbit coupling, which is strong on Ta, and can change which is lowest."], "caution": "Some of these results are doubtful; see the notes after them.", "values": {"sites": {"Ta": {"Vzz_1e21_V_per_m2": -4.79, "asymmetry": 0.0, "isotope": "181Ta", "quadrupole_coupling_size_MHz": 367, "highest_NQR_line_MHz": 78.6}, "Ni": {"Vzz_1e21_V_per_m2": 0.92, "asymmetry": 0.79, "isotope": "61Ni", "quadrupole_coupling_size_MHz": 3.61, "highest_NQR_line_MHz": 1.99}, "Zn": {"Vzz_1e21_V_per_m2": -2.0, "asymmetry": 0.0, "Vzz_axis": "along c", "isotope": "67Zn", "quadrupole_coupling_size_MHz": 5.91, "highest_NQR_line_MHz": 1.77}}}, "structure": {"cell": {"a": 4.842, "c": 7.731}, "sites": [["Ta", "4f", "1/3", "2/3", 0.0618], ["Ni", "6h", 0.8289, 0.6578, 0.25], ["Zn", "2a", 0, 0, 0]], "relaxed_in": "r²SCAN", "starting_structure": "a calculated one from the Alexandria database"}, "ground_state": {"method": "r²SCAN", "program": "our DFT code", "energy_above_hull_meV_per_atom": 68, "magnetic_order": "ferromagnetic", "kind_of_order_is_decided_in_this_method": false}, "notes_on_the_results": {"notes": ["At Ta and Ni, a coarser mesh of k-points may change the gradient by up to a quarter, or by 0.04 × 10²¹ V/m² where it is small.", "The remaining notes are on the crystal's structure and ground state.", "The magnetic order is undecided, since the lowest states are too close to rank with confidence. DFT often gives a metal weak moments that the real one lacks, so this one's may not be real."]}, "run_times": {"this_property": ["Our DFT code, r²SCAN single point with electric field gradients, 2 runs (12 atoms, spin-polarised): 23 s (700 k-points) and 47 s (1,521 k-points) on 16 vCPUs."]}}